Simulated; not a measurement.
{"series": "recombinative desorption, as the site changes (reaction: Br* + H* → HBr(g); crystal: Si; face: (110); cover of the other sites: H; site's atoms: Ge and Ge)", "what_changes": "the site", "about": "These values are gathered from the members' own records, and the series may have further members that aren't given here. A pair of members is compared in the methods that have both. The methods disagree on it if two put it in opposite orders, each by more than any stated margin, and it's otherwise too close to tell if one is within that margin. Signs are counted likewise. A percentage is null where the mean size is within the margin. Agreement between methods doesn't show that they're right.", "quantities": [{"quantity": "the reaction energy, in eV", "methods_and_checks": [{"for": ["at two bonded surface atoms (Ge–Br and Ge–H)"], "about": "Plane-wave PAW DFT on slabs in the DFT code, with no zero-point terms. A learned potential proposed the structures, r²SCAN+rVV10 converged them, and any other method is a single point on those. This sort of step missed our check against measurements. Against 6 measured barriers to the desorption of H₂ from Si, Ge and diamond, and of HCl and HBr from Ge, with zero-point terms added and the lowest of our mechanisms for each, r²SCAN+rVV10 was off by 0.33 eV on average (15% of their mean size), and too high in 4. On the same structures the error was 0.34 eV (15%) in HSE06-D3(BJ), 0.43 eV (19%) in rev-vdW-DF2, 0.49 eV (21%) in RPBE. Of 8 differences over 0.3 eV between those cases, r²SCAN+rVV10 had the right sign in 8, and was off by 0.63 eV (39%) on average. Most of the references rest on desorption peaks with an assumed prefactor, and are uncertain by about 15%. The largest misses, on diamond, are each for one mechanism. RPBE has no dispersion term, so can put a state that dispersion binds, as it does a large adsorbed molecule, far too high. The methods' agreement is therefore also counted without it. A value “on a cluster” is a hybrid's on the slab, corrected to the named method on a cluster that is cut from it, and so isn't independent of that hybrid's."}, {"for": ["at two top atoms that face each other across a trough (Ge–Br and Ge–H)"], "about": "Plane-wave PAW DFT on slabs in the DFT code, with no zero-point terms. A learned potential proposed the structures, r²SCAN+rVV10 converged them, and any other method is a single point on those. This sort of step missed our check against measurements. Against 6 measured barriers to the desorption of H₂ from Si, Ge and diamond, and of HCl and HBr from Ge, with zero-point terms added and the lowest of our mechanisms for each, r²SCAN+rVV10 was off by 0.33 eV on average (15% of their mean size), and too high in 4. On the same structures the error was 0.34 eV (15%) in HSE06-D3(BJ), 0.43 eV (19%) in rev-vdW-DF2, 0.49 eV (21%) in RPBE. Of 8 differences over 0.3 eV between those cases, r²SCAN+rVV10 had the right sign in 8, and was off by 0.63 eV (39%) on average. Most of the references rest on desorption peaks with an assumed prefactor, and are uncertain by about 15%. The largest misses, on diamond, are each for one mechanism. RPBE has no dispersion term, so can put a state that dispersion binds, as it does a large adsorbed molecule, far too high. The methods' agreement is therefore also counted without it."}], "members": [{"member": "at two bonded surface atoms (Ge–Br and Ge–H)", "r²SCAN+rVV10": 2.37, "CCSD(T) on a cluster": 2.42, "HSE06-D3(BJ)": 2.4, "rev-vdW-DF2": 2.02, "RPBE": 1.56, "ωB97M-V on a cluster": 2.44}, {"member": "at two top atoms that face each other across a trough (Ge–Br and Ge–H)", "r²SCAN+rVV10": 2.57, "HSE06-D3(BJ)": 2.67, "rev-vdW-DF2": 2.45, "RPBE": 1.96}], "agreement": {"margin": 0.03, "all methods but CCSD(T) on a cluster and RPBE and ωB97M-V on a cluster": {"on_each_member's_sign": {"agree": 2, "disagree": 0}, "on_each_pair's_order": {"agree": 1, "disagree": 0}}, "all methods": {"on_each_member's_sign": {"agree": 2, "disagree": 0}, "on_each_pair's_order": {"agree": 1, "disagree": 0}}, "HSE06-D3(BJ) against r²SCAN+rVV10": {"on_each_member's_sign": {"agree": 2, "disagree": 0}, "on_each_pair's_order": {"agree": 1, "disagree": 0}, "mean_difference": 0.065, "mean_absolute_difference_as_percent_of_the_mean_size": 2.6, "mean_absolute_difference_in_changes_between_members_as_percent_of_their_mean_size": 35.0}, "rev-vdW-DF2 against r²SCAN+rVV10": {"on_each_member's_sign": {"agree": 2, "disagree": 0}, "on_each_pair's_order": {"agree": 1, "disagree": 0}, "mean_difference": -0.235, "mean_absolute_difference_as_percent_of_the_mean_size": 9.5, "mean_absolute_difference_in_changes_between_members_as_percent_of_their_mean_size": 115.0}, "RPBE against r²SCAN+rVV10": {"on_each_member's_sign": {"agree": 2, "disagree": 0}, "on_each_pair's_order": {"agree": 1, "disagree": 0}, "mean_difference": -0.71, "mean_absolute_difference_as_percent_of_the_mean_size": 28.7, "mean_absolute_difference_in_changes_between_members_as_percent_of_their_mean_size": 100.0}}}]}